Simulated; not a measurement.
{"formula": "KTl3In2Cl6", "space_group": "C2/m", "property": "relaxed structure and formation energy", "method": {"name": "r²SCAN+rVV10", "program": "our DFT code"}, "notes": ["A learned potential took the relaxation's first steps, and DFT finished it. No distortion of lower symmetry was looked for, except any that an order of spins or orbitals brings, so the crystal may be unstable against one.", "The values with spin–orbit coupling rest on a further run, with no atom moved. All the others leave it out. In our tests on six compounds, our DFT code and VASP differed by 0.01 eV per atom on average in the coupling's effect on the formation energy.", "The hull is built from a list of measured and predicted phases of these elements, in the same method. Most of those were relaxed by a learned potential and then loosely by DFT, which in a few left the potential's cell as it was.", "Without spin–orbit coupling, which lowers free atoms of Tl, Pb, Bi and Po, the cohesive energy is too high.", "A label such as Tl1 counts that element's sites, in the structure's order.", "The formation energy is relative to bcc K, hcp Tl, fcc In and Cl₂ molecules.", "Our list of phases has no other structure of this formula, so none was compared.", "Without spin–orbit coupling, the gap in r²SCAN+rVV10 of a halide of Tl or Pb is typically about 10% too narrow.", "With spin–orbit coupling a gap in r²SCAN+rVV10 is usually too narrow, so it needn't be nearer the real one than the gap without."], "values": {"formation_energy_eV_per_atom": -1.275, "energy_above_hull_meV_per_atom": 67, "cohesive_energy_eV_per_atom": 3.04, "band_gap_eV": 2.34, "gap_is_direct": true, "least_direct_gap_eV": 2.34, "density_g_per_cm3": 4.79, "volume_Å3_per_atom": 31.63, "magnetic_order": "none", "formation_energy_with_spin_orbit_eV_per_atom": -1.228, "band_gap_with_spin_orbit_eV": 2.21, "least_direct_gap_with_spin_orbit_eV": 2.21, "dimensions_of_bonding": 3, "is_polar": false, "nearest_neighbours_Å": {"K–Cl": 3.08, "In–Cl": 3.14, "Tl–Cl": 3.14}, "neighbours": {"K": "6 Cl (4 at 3.08 and 2 at 3.12 Å) [KCl₆ octahedron]", "Tl1": "6 Cl (4 at 3.20 and 2 at 3.21 Å) [TlCl₆ octahedron, angles 87 to 93°]", "Tl2": "6 Cl (2 at 3.14, 2 at 3.18 and 2 at 3.22 Å) [TlCl₆ octahedron]", "In": "6 Cl (2 at 3.14, 2 at 3.15 and 2 at 3.20 Å) [InCl₆ octahedron]", "Cl1": "1 K at 3.12 Å, 3 Tl (2 at 3.14 and 1 at 3.21 Å) and 2 In at 3.20 Å", "Cl2": "1 K at 3.08 Å, 2 In at 3.14 and 3.15 Å and 3 Tl (1 at 3.18, 1 at 3.20 and 1 at 3.22 Å)"}, "lowest_mixture_of_other_formulas": [{"formula": "TlCl", "space_group": "Pm-3m", "share_of_atoms": 0.333, "formation_energy_eV_per_atom": -1.214, "structure_is_from": "the Materials Project"}, {"formula": "K3InCl6", "space_group": "P2_1/c", "share_of_atoms": 0.278, "formation_energy_eV_per_atom": -2.017, "structure_is_from": "the Materials Project"}, {"formula": "Tl3InCl6", "space_group": "P4_2/m", "share_of_atoms": 0.278, "formation_energy_eV_per_atom": -1.358, "structure_is_by_analogy": true}, {"formula": "In", "share_of_atoms": 0.111}], "energy_above_that_mixture_meV_per_atom": 67}, "structure": {"cell": {"a": 7.792, "b": 13.376, "c": 7.713, "beta": 109.25}, "sites": [["K", "2a", 0, 0, 0], ["Tl", "2d", 0, 0.5, 0.5], ["Tl", "4h", 0, 0.1694, 0.5], ["In", "4g", 0, 0.3343, 0], ["Cl", "4i", 0.239, 0, 0.7461], ["Cl", "8j", 0.2418, 0.1639, 0.2394]], "relaxed_in": "r²SCAN+rVV10", "before_relaxation": {"source": "a calculated one from the Alexandria database", "space_group": "C2/m", "cell": {"a": 7.923, "b": 13.713, "c": 7.9, "beta": 109.47}, "sites": [["K", "2a", 0, 0, 0], ["Tl", "2d", 0, 0.5, 0.5], ["Tl", "4h", 0, 0.1667, 0.5], ["In", "4g", 0, 0.3332, 0], ["Cl", "4i", 0.246, 0, 0.7526], ["Cl", "8j", 0.2454, 0.1646, 0.2434]]}}, "notes_on_the_results": {"notes": ["Through its 6 Cl, each Tl shares edges with 6 Tl and 4 In, and corners with 4 In. Through its 6 Cl, In shares edges with 6 Tl and 3 In, and corners with 6 Tl. That count leaves out K.", "No moments survive from a start with parallel spins.", "The band gap is direct, at the zone-boundary point k = (0.5, 0.5, −0.5). The valence bands are as high at the zone-boundary point k = (0, 1, 0), to within 0.01 eV. Here k is in the reciprocal axes of the conventional cell."], "on_the_method": {"known_error": "On compounds with a large volume per atom in our tests, it missed measured formation enthalpies by 0.06 eV per atom and volumes by 1.7% on average. Its competing phases and elements may have used any of our builds. Put on one zero, their energies agreed within 0.13 meV per atom in nine of ten, but about one magnetic run in fifty ended in another state."}}, "run_times": {"relaxation_and_ground_state": ["The learned potential PET-MAD, first guess at the structure, which DFT may not use (12 atoms): 9 s on 4 vCPUs (Intel Xeon).", "Our DFT code, r²SCAN+rVV10 single point, 2 runs (12 atoms, 3×3×3 k-mesh): 13 s and 21 s (spin-polarised) on 4 vCPUs (Intel Xeon).", "Our DFT code, r²SCAN+rVV10 relaxation, 2 runs (12 atoms): 16 s (3×3×3 k-mesh, 7 steps) and 16 s (5×5×5 k-mesh, 2 steps) on 16 vCPUs (Intel Xeon).", "Our DFT code, r²SCAN+rVV10 single point with band energies, 3 runs (12 atoms, 3×3×3 k-mesh): from 7 s (bands at 30 k-points) to 13 s (bands at 80 k-points) on 16 vCPUs (Intel Xeon), summing to 31 s.", "Our DFT code, r²SCAN+rVV10+SOC single point with band energies, 2 runs (12 atoms, 3×3×3 k-mesh): 6 s (with a search for the band edges over many further k-points) and 11 s (bands at 8 k-points) on 16 vCPUs.", "Together these used 24 vCPU-minutes."]}}